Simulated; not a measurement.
{"formula": "Al2Ge2O7", "space_group": "C2/m", "property": "point defect", "of": {"defect": "O vacancy", "site_is_one_of": [["O", "2c", 0, 0, 0.5], ["O", "4i", 0.43, 0, 0.7416], ["O", "8j", 0.2336, 0.1797, 0.1958]]}, "method": {"name": "r²SCAN supercell at one k-point, searched from several starting structures in PBEsol, corrected for its size, and set against HSE06's band edges", "program": "VASP 6.6.1, with our DFT code for the band edges and the permittivity, and pydefect 0.10.1 for the correction", "known_error": "Seven anion vacancies' levels were 0.6 eV from measured ones on average; formation energies were 0.5 eV off for Schottky and Frenkel pairs, nearly all in halides, and a like calculation of neutral oxygen vacancies was 0.8 eV off."}, "notes": ["The remaining notes are on the crystal's structure and ground state.", "The gap in r²SCAN is typically 20 to 30% too narrow, by our tests."], "caution": "Some of these results are doubtful; see the notes after them.", "structure": {"cell": {"a": 5.969, "b": 8.294, "c": 4.853, "beta": 102.15}, "sites": [["Al", "4g", 0, 0.3116, 0], ["Ge", "4i", 0.25, 0, 0.39], ["O", "2c", 0, 0, 0.5], ["O", "4i", 0.43, 0, 0.7416], ["O", "8j", 0.2336, 0.1797, 0.1958]], "relaxed_in": "r²SCAN", "starting_structure": "a calculated one from the Open Quantum Materials Database"}, "values": {"stable_charges": null, "transition_levels": null, "formation_energy_with_fermi_level_at_valence_band_top_eV": null, "formation_energy_with_fermi_level_in_mid_gap_eV": null}, "ground_state": {"method": "r²SCAN", "program": "our DFT code", "energy_above_hull_meV_per_atom": 123, "magnetic_order": "none"}, "notes_on_the_results": {"notes": ["By its imaginary polar vibration the perfect crystal would distort at 0 K, and these numbers are for the undistorted form.", "Charges from +2 to 0 were calculated, in a supercell of 66 atoms whose images lie 9.6 Å apart. There, at one mean-value k-point, away from Γ, VASP relaxed eight defect structures with PBEsol, and then, with r²SCAN, the best at each charge that the defect held. A relaxation stops, often at its first step in the second functional, once it is predicted to gain under 4 meV more in the first or 8 meV in the second, and that gain is counted. One that runs out of steps may have up to 50 meV left. The size correction (after Kumagai and Oba) uses a static permittivity taken as 13 to 165 by axis. In our DFT code's perturbation theory with r²SCAN a polar vibration is imaginary, at 85i cm⁻¹, so the crystal has no static permittivity of its own, and that vibration is taken as real and very soft.", "The band edges are HSE06's, by our DFT code, 5.7 eV apart. Aligned by the mean electrostatic potential, HSE06's valence-band top lies 0.85 eV below r²SCAN's, and its conduction-band bottom 0.24 eV above r²SCAN's, whose gap is 4.60 eV with the supercell's settings. Unless it is said below, a deep level stays put while those edges move, so its depth changes by that edge's shift.", "The defect's levels aren't settled, since at a charge of +2 and +1 the whole cell rearranged. Started from the same rearrangement, the perfect supercell falls by 1.09 eV in PBEsol, so at the search's rough settings the crystal itself isn't stable.", "The study goes on without counting those runs of the defect, so none of the numbers below is settled. That leaves no calculated state at a charge of +2 and +1, though one there may be stable. It may lie far lower, so any formation energy below may be far too high, and any charge beyond those that were calculated is a guess. The states that are counted give no level in the gap.", "At a charge of 0, its 2 nearest Ge (at first 1.69 Å away) move about 0.5 Å inwards.", "Formation energy, not settled: −1.51 eV with the Fermi level in mid-gap (−1.51 eV at the valence-band top and −1.51 eV at the conduction-band bottom), under the conditions of growth that favour the defect most, with a chemical potential, counted from the element at 0 K, of −2.73 eV for O, in equilibrium with elemental Ge and solid GeO₂ from the Materials Project. Under the conditions that favour it least, it costs 1.63 eV more. Where the energy is below zero, the defect would form until it had moved the Fermi level. These energies put the crystal 123 meV per atom above its competing phases of other formulas, so it is taken as level with them, which narrows the chemical potentials' range or fixes them.", "At a charge of +2 and +1 at least one starting structure didn't settle, or rearranged the whole cell, and is left out. It didn't settle on every site, so a lower one may have been missed. No run was made at a negative charge, since the search stops where PBEsol shows no level of the defect's own for more electrons, so such a state isn't ruled out.", "These further numbers aren't settled. States at a charge of +2 and +1 aren't counted, since the whole cell rearranged. If they are counted, then by r²SCAN's own states, at +2, +1 and 0, (+2/0) lies 1.91 eV below the conduction-band bottom, and the uncounted state at a charge of +1 misses being stable by 0.83 eV. A rearranged cell's energy may include the 1.09 eV that the perfect supercell gains too. The formation energy in mid-gap is then −3.38 eV, under the conditions of growth that favour the defect most.", "The remaining notes are on the crystal's structure and ground state.", "Another structure of this formula, a measured one (COD 1001676) in space group C2/c, lies 95 meV per atom below the crystal."]}, "run_times": {"this_property": ["Our DFT code, r²SCAN single point (11 atoms, 80 k-points): 6 s on 4 vCPUs (Intel Xeon).", "Our DFT code, HSE06 single point with band energies (11 atoms, 48 k-points, bands at 2 k-points): 25 s on 16 vCPUs (AMD EPYC).", "Our DFT code, r²SCAN single point with band energies (11 atoms, 180 k-points, bands at 4 k-points): 8 s on 4 vCPUs (Intel Xeon).", "Our DFT code, r²SCAN DFPT Γ-point phonons, permittivity and Born charges with their ground state (11 atoms, 80 k-points, further k-points of its own for the field's response): 19 s on 16 vCPUs (AMD EPYC).", "pydefect, finite-size charge corrections, 7 runs: 2 to 3 s each on 4 vCPUs (AMD EPYC), summing to 19 s.", "Its runs, timed or not, include those on the perfect crystal, and any on an element, but not those behind its hull of competing phases."]}}